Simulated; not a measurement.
{"formula": "K3OsBr2F6", "space_group": "C2/m", "property": "band gap", "method": {"name": "HSE06, without phonons or spin–orbit coupling", "program": "our DFT code", "known_error": "In our one test on a magnet of a 4d or 5d metal HSE06's gap was about 2 eV wider than the measured one, and in 44 magnetic insulators of 3d metals it missed by 0.7 eV on average."}, "notes": ["Whether the gap is direct is judged in the zone of the magnetic cell, which is twice as large as the crystal's primitive cell and folds its bands.", "Spin–orbit coupling, which is left out, may change this gap.", "The remaining notes are on the crystal's structure and ground state.", "The magnetic orders were compared without spin–orbit coupling, which is strong on Os, and can change which is lowest.", "r²SCAN can choose the wrong magnetic order, or give one to a crystal that really has none."], "values": {"band_gap_eV": 2.08, "gap_type": "direct", "least_direct_gap_eV": 2.08, "band_gap_with_spin_orbit_eV": null}, "structure": {"cell": {"a": 15.788, "b": 7.657, "c": 4.977, "beta": 93.73}, "sites": [["K", "2a", 0, 0, 0], ["K", "4f", 0.25, 0.25, 0.5], ["Os", "2d", 0, 0.5, 0.5], ["Br", "4i", 0.1973, 0, 0.9955], ["F", "4i", 0.3857, 0, 0.5983], ["F", "8j", 0.0296, 0.3204, 0.7482]], "relaxed_in": "r²SCAN", "starting_structure": "a calculated one from the Alexandria database"}, "ground_state": {"method": "r²SCAN", "program": "our DFT code", "energy_above_hull_meV_per_atom": 63, "band_gap_eV": 1.27, "band_gap_with_spin_orbit_eV": 0.99, "magnetic_order": "antiferromagnetic"}, "repeats": [{"of": "relaxation and ground state", "report": ["Where the record gives no value, any figure that this repeat has for it isn't a value either.", "VASP relaxed K₃OsBr₂F₆ again in r²SCAN, from our DFT code's structure but with its own starting spins, with VASP's own PAW files and energies of the elements. Our DFT code's values are in brackets.", "It has space group C2/m, with a = 15.776 Å (15.788 Å), b = 7.648 Å (7.657 Å), c = 4.975 Å (4.977 Å), β = 93.70° (93.73°), and no atom shifted by more than 0.005 Å within the cell.", "Formation energy: −2.215 eV per atom (−2.205).", "Volume: 24.96 Å³ per atom (25.02).", "Gap in HSE06: 2.02 eV (2.08).", "Gap in r²SCAN: 1.23 eV (1.27).", "Net moment: 3.00 μB per formula unit (0.00).", "Largest site moment: 1.42 μB (1.41).", "Magnetism: undecided, since the lowest states are too close to rank with confidence. One has opposed spins and no net moment, and the results here are for another, which is ferromagnetic, with a net moment of 3.00 μB per formula unit (μ₀M = 0.117 T). The moments within atomic spheres, whose radii are about 0.4 of each atom's shortest bond and so grow with it, are Os 1.42, F1 0.11, F2 0.12 μB.", "No state is clearly lower than this one, of those found from seven collinear starts. On the structure relaxed from parallel spins, rougher runs with fewer k-points give the states these energies in meV per Os, by the share of Os–Os pairs that are opposed: all at 4.98 Å, none at 7.65 Å and all at 8.77 Å, −35; all at 4.98 Å, none at 7.65 Å and none at 8.77 Å, −33; all at 4.98 Å, all at 7.65 Å and half at 8.77 Å, −15.4; parallel, 0. With each relaxed and with the full k-points, the best other state (all at 4.98 Å, none at 7.65 Å and none at 8.77 Å) lies 0.8 meV per Os lower. That is within these runs' error, and here parallel spins are shown. The list leaves out further states, from +3.2 up.", "The rougher runs and the final ones disagree by far more than their k-points explain, so they probably reached different fillings of the orbitals. So the differences from parallel spins in the list aren't couplings of the spins and aren't counted as such, and the order is in doubt."], "run_times": {"this_calculation": ["The learned potential PET-OMat, finite-difference Hessian to precondition DFT's relaxation, 2 runs: 8 s (24 atoms) and 12 s (12 atoms) on 4 vCPUs."]}}], "notes_on_the_results": {"notes": ["HSE06 with spin–orbit coupling isn't set up here for magnets. The change that the coupling makes in r²SCAN would leave a gap of 1.80 eV, but what it does to this partly filled shell there needn't hold in HSE06."]}, "run_times": {"this_property": ["Our DFT code, HSE06 single point with band energies (24 atoms, 18 k-points, bands at 4 k-points, spin-polarised): 56 s on 32 vCPUs (Intel Xeon)."]}}